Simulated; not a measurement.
{"formula": "V4Ir5Ga", "space_group": "P4/mmm", "property": "magnetic moments under pressure", "method": {"name": "r²SCAN, from cells of slightly less and more volume with the shape and atoms relaxed, at 0 K", "program": "dft", "known_error": "In our tests of r²SCAN on three strongly magnetic metals, the net moment's fall with pressure was within 12% of the measured one in two of them, but three times too small in YFe₂, and in 29 crystals whose d ln m/d ln V was 1 or more, another meta-GGA found no magnetic order in half, and typically differed by a factor of two in the rest."}, "notes": ["The values leave out spin–orbit coupling.", "The remaining notes are on the crystal's structure and ground state.", "r²SCAN can give a metal moments that are too large, or that the real one lacks, and can choose the wrong order."], "caution": "The crystal's structure or ground state is in some doubt; see the notes after the results.", "values": {"log_moment_slope_with_log_volume": 4.58, "hydrostatic_bulk_modulus_GPa": 268}, "structure": {"cell": {"a": 2.78, "c": 17.817}, "sites": [["V", "2g", 0, 0, 0.1008], ["V", "2g", 0, 0, 0.3029], ["Ir", "1c", 0.5, 0.5, 0], ["Ir", "2h", 0.5, 0.5, 0.2008], ["Ir", "2h", 0.5, 0.5, 0.4005], ["Ga", "1b", 0, 0, 0.5]], "relaxed_in": "r²SCAN", "starting_structure": "a calculated one from the Alexandria database"}, "ground_state": {"method": "r²SCAN", "program": "dft", "energy_above_hull_meV_per_atom": 31, "magnetic_order": "antiferromagnetic"}, "notes_on_the_results": {"notes": ["With 2% less and more volume (steps of 0.02 in ln V), and the shape and atoms relaxed, in the same magnetic order, the pressure changes by +5.61 and −5.09 GPa, which is a bulk modulus of 268 GPa. Each 1% of volume changes a by 0.34% and c by 0.33%.", "The integral of the spin density's size, which is 0.35 μB per atom, changes by −9.31% when squeezed and by +9.02% when stretched, so d ln m/d ln V is 4.58.", "The remaining notes are on the crystal's structure and ground state.", "In its magnetic order, a distortion shifts atoms by up to 0.02 Å, which is averaged out in the structure that is given."]}, "run_times": {"this_property": ["r²SCAN relaxation in a fixed cell, 8 runs (40 atoms, 180 k-points, spin-polarised): from 2.7 min (2 steps) to 5.8 min (4 steps) on 16 vCPUs (AMD EPYC), summing to 32 min."]}}